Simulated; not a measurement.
{"formula": "HfTi2C", "space_group": "R-3m", "property": "electric field gradients and quadrupole couplings", "method": {"name": "r²SCAN", "program": "dft", "known_error": "In our tests on 74 crystals, 83 quadrupole couplings of various elements lay typically 10% from the measured ones, and within 25% four times in five, though small ones can be far off."}, "notes": ["The gradients are for atoms at rest. Vzz is the tensor's principal value of largest size. A coupling is the size of eQVzz/h, for the isotope's tabulated quadrupole moment Q (Stone, IAEA, INDC(NDS)-0833, 2021).", "Spin–orbit coupling is left out, which can move the gradients at and beside Hf. In our tests it moved some heavy elements' by next to nothing, and Bi's in Bi₂Se₃ by over half."], "caution": "Some of these results are doubtful; see the notes after them.", "structure": {"cell": {"a": 3.067, "c": 22.647}, "sites": [["Hf", "3a", 0, 0, 0], ["Ti", "6c", 0, 0, 0.2187], ["C", "3b", 0, 0, 0.5]], "relaxed_in": "r²SCAN", "starting_structure": "a calculated one from the Alexandria database"}, "values": {"sites": {"Hf": {"Vzz_1e21_V_per_m2": -6.8, "asymmetry": 0.0, "isotope": "177Hf", "quadrupole_coupling_size_MHz": 554, "highest_NQR_line_MHz": 119}, "Ti": {"Vzz_1e21_V_per_m2": 0.24, "asymmetry": 0.0, "Vzz_axis": "along c", "isotope": "49Ti", "quadrupole_coupling_size_MHz": 1.41, "highest_NQR_line_MHz": 0.303}, "C": {"Vzz_1e21_V_per_m2": 0.19, "asymmetry": 0.0}}}, "ground_state": {"method": "r²SCAN", "program": "dft", "energy_above_hull_meV_per_atom": 89, "magnetic_order": "none"}, "notes_on_the_results": {"notes": ["At Hf and C, a coarser mesh of k-points may change the gradient by up to a quarter, or by 0.04 × 10²¹ V/m² where it is small."]}, "run_times": {"this_property": ["r²SCAN single point with electric field gradients, 2 runs (4 atoms): 12 s (8,000 k-points) and 24 s (21,296 k-points) on 16 vCPUs (AMD EPYC)."]}}